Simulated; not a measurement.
{"formula": "CaH2P2O7", "space_group": "C2/c", "property": "infrared spectrum", "method": {"name": "r²SCAN, from the harmonic vibrations at Γ and the Born charges", "program": "dft", "known_error": "In our tests of r²SCAN on 200 measured infrared and Raman lines of 41 crystals, half of the frequencies were within 1.6% and nine in ten within 7%, soft ones worst, but no intensity was compared with a measurement."}, "notes": ["By symmetry, the optical modes are 16Ag + 17Bg, seen in Raman spectra alone; and 18Au + 18Bu, seen in infrared spectra alone.", "Only a few kinds of bond are examined in naming a mode's motion, so it may also stretch others.", "The lines are at their harmonic, transverse frequencies. Stability away from Γ wasn't calculated. Intensities are areas, averaged over directions and for a mole of the formula as it's written. A relative one has the largest as 100, and is null where symmetry forbids the line. Brackets give the direction of the field that is absorbed. Only the main shares of the kinetic energy are given.", "The remaining notes are on the crystal's structure and ground state.", "The gap in r²SCAN is typically 20 to 30% too narrow, by our tests."], "caution": "Some of these results are doubtful; see the notes after them.", "values": {"infrared_active_lines": 36, "strongest_line_cm-1": 2771, "its_intensity_km_per_mol": 5919, "total_intensity_km_per_mol": 13173, "highest_polar_longitudinal_frequency_cm-1": 2923, "lines": [{"frequency_cm-1": 93, "symmetry": "Ag", "relative_intensity": null, "raman_active": true, "kinetic_energy": "O 69%, P 30%", "motion": "turns H₂P₂O₇ groups"}, {"frequency_cm-1": 95, "symmetry": "Bg", "relative_intensity": null, "raman_active": true, "kinetic_energy": "O 66%, P 33%", "motion": "shifts H₂P₂O₇ groups"}, {"frequency_cm-1": 112, "symmetry": "Bu (⊥ b)", "relative_intensity": 0, "raman_active": false, "kinetic_energy": "O 96%", "motion": "bends H₂P₂O₇ groups"}, {"frequency_cm-1": 117, "symmetry": "Au (∥ b)", "relative_intensity": 1, "raman_active": false, "kinetic_energy": "O 61%, Ca 34%", "motion": "bends H₂P₂O₇ groups"}, {"frequency_cm-1": 122, "symmetry": "Bg", "relative_intensity": null, "raman_active": true, "kinetic_energy": "O 68%, P 30%", "motion": "shifts H₂P₂O₇ groups"}, {"frequency_cm-1": 128, "symmetry": "Au (∥ b)", "relative_intensity": 0, "raman_active": false, "kinetic_energy": "O 76%, P 19%", "motion": "turns H₂P₂O₇ groups"}, {"frequency_cm-1": 129, "symmetry": "Bg", "relative_intensity": null, "raman_active": true, "kinetic_energy": "O 97%", "motion": "bends H₂P₂O₇ groups"}, {"frequency_cm-1": 132, "symmetry": "Bu (⊥ b)", "relative_intensity": 0, "raman_active": false, "kinetic_energy": "O 70%, Ca 25%", "motion": "turns H₂P₂O₇ groups"}, {"frequency_cm-1": 142, "symmetry": "Ag", "relative_intensity": null, "raman_active": true, "kinetic_energy": "O 83%, P 16%"}, {"frequency_cm-1": 154, "symmetry": "Au (∥ b)", "relative_intensity": 0, "raman_active": false, "kinetic_energy": "O 87%", "motion": "bends H₂P₂O₇ groups"}, {"frequency_cm-1": 158, "symmetry": "Ag", "relative_intensity": null, "raman_active": true, "kinetic_energy": "O 90%", "motion": "bends H₂P₂O₇ groups"}, {"frequency_cm-1": 160, "symmetry": "Bu (⊥ b)", "relative_intensity": 1, "raman_active": false, "kinetic_energy": "Ca 50%, O 35%"}, {"frequency_cm-1": 171, "symmetry": "Bg", "relative_intensity": null, "raman_active": true, "kinetic_energy": "O 93%", "motion": "turns H₂P₂O₇ groups"}, {"frequency_cm-1": 179, "symmetry": "Ag", "relative_intensity": null, "raman_active": true, "kinetic_energy": "O 87%", "motion": "bends H₂P₂O₇ groups"}, {"frequency_cm-1": 203, "symmetry": "Au (∥ b)", "relative_intensity": 0, "raman_active": false, "kinetic_energy": "Ca 76%, O 21%"}, {"frequency_cm-1": 210, "symmetry": "Bu (⊥ b)", "relative_intensity": 3, "raman_active": false, "kinetic_energy": "Ca 72%, O 22%"}, {"frequency_cm-1": 223, "symmetry": "Au (∥ b)", "relative_intensity": 0, "raman_active": false, "kinetic_energy": "Ca 68%, O 29%"}, {"frequency_cm-1": 250, "symmetry": "Bu (⊥ b)", "relative_intensity": 1, "raman_active": false, "kinetic_energy": "O 57%, Ca 39%"}, {"frequency_cm-1": 258, "symmetry": "Bg", "relative_intensity": null, "raman_active": true, "kinetic_energy": "O 74%, P 24%", "motion": "turns H₂P₂O₇ groups"}, {"frequency_cm-1": 265, "symmetry": "Au (∥ b)", "relative_intensity": 0, "raman_active": false, "kinetic_energy": "O 59%, Ca 34%", "motion": "bends H₂P₂O₇ groups"}, {"frequency_cm-1": 286, "symmetry": "Bu (⊥ b)", "relative_intensity": 3, "raman_active": false, "kinetic_energy": "Ca 52%, O 40%"}, {"frequency_cm-1": 296, "symmetry": "Ag", "relative_intensity": null, "raman_active": true, "kinetic_energy": "O 88%", "motion": "bends H₂P₂O₇ groups"}, {"frequency_cm-1": 330, "symmetry": "Au (∥ b)", "relative_intensity": 0, "raman_active": false, "kinetic_energy": "O 46%, Ca 46%"}, {"frequency_cm-1": 350, "symmetry": "Bg", "relative_intensity": null, "raman_active": true, "kinetic_energy": "O 85%", "motion": "bends H₂P₂O₇ groups"}, {"frequency_cm-1": 363, "symmetry": "Bu (⊥ b)", "relative_intensity": 1, "raman_active": false, "kinetic_energy": "O 75%", "motion": "bends H₂P₂O₇ groups"}, {"frequency_cm-1": 386, "symmetry": "Bg", "relative_intensity": null, "raman_active": true, "kinetic_energy": "O 94%", "motion": "bends H₂P₂O₇ groups"}, {"frequency_cm-1": 388, "symmetry": "Bu (⊥ b)", "relative_intensity": 0, "raman_active": false, "kinetic_energy": "O 95%", "motion": "bends H₂P₂O₇ groups"}, {"frequency_cm-1": 391, "symmetry": "Au (∥ b)", "relative_intensity": 4, "raman_active": false, "kinetic_energy": "O 73%", "motion": "bends H₂P₂O₇ groups"}, {"frequency_cm-1": 391, "symmetry": "Ag", "relative_intensity": null, "raman_active": true, "kinetic_energy": "O 83%", "motion": "bends H₂P₂O₇ groups"}, {"frequency_cm-1": 458, "symmetry": "Bu (⊥ b)", "relative_intensity": 4, "raman_active": false, "kinetic_energy": "O 65%, P 28%", "motion": "bends H₂P₂O₇ groups"}, {"frequency_cm-1": 459, "symmetry": "Bg", "relative_intensity": null, "raman_active": true, "kinetic_energy": "O 69%, P 27%", "motion": "bends H₂P₂O₇ groups"}, {"frequency_cm-1": 467, "symmetry": "Ag", "relative_intensity": null, "raman_active": true, "kinetic_energy": "O 89%", "motion": "bends H₂P₂O₇ groups"}, {"frequency_cm-1": 470, "symmetry": "Au (∥ b)", "relative_intensity": 0, "raman_active": false, "kinetic_energy": "O 88%", "motion": "bends H₂P₂O₇ groups"}, {"frequency_cm-1": 488, "symmetry": "Ag", "relative_intensity": null, "raman_active": true, "kinetic_energy": "O 75%, P 24%", "motion": "bends H₂P₂O₇ groups"}, {"frequency_cm-1": 492, "symmetry": "Au (∥ b)", "relative_intensity": 0, "raman_active": false, "kinetic_energy": "O 75%, P 21%", "motion": "bends H₂P₂O₇ groups"}, {"frequency_cm-1": 526, "symmetry": "Bu (⊥ b)", "relative_intensity": 2, "raman_active": false, "kinetic_energy": "O 77%, P 20%", "motion": "bends H₂P₂O₇ groups"}, {"frequency_cm-1": 538, "symmetry": "Bg", "relative_intensity": null, "raman_active": true, "kinetic_energy": "O 79%, P 20%", "motion": "bends H₂P₂O₇ groups"}, {"frequency_cm-1": 555, "symmetry": "Bu (⊥ b)", "relative_intensity": 3, "raman_active": false, "kinetic_energy": "O 60%, P 31%", "motion": "bends H₂P₂O₇ groups"}, {"frequency_cm-1": 570, "symmetry": "Bg", "relative_intensity": null, "raman_active": true, "kinetic_energy": "O 70%, P 26%", "motion": "bends H₂P₂O₇ groups"}, {"frequency_cm-1": 587, "symmetry": "Ag", "relative_intensity": null, "raman_active": true, "kinetic_energy": "O 70%, P 27%", "motion": "bends H₂P₂O₇ groups"}, {"frequency_cm-1": 588, "symmetry": "Au (∥ b)", "relative_intensity": 0, "raman_active": false, "kinetic_energy": "O 69%, P 27%", "motion": "bends H₂P₂O₇ groups"}, {"frequency_cm-1": 736, "symmetry": "Ag", "relative_intensity": null, "raman_active": true, "kinetic_energy": "O 55%, P 43%", "motion": "stretches P–O"}, {"frequency_cm-1": 736, "symmetry": "Au (∥ b)", "relative_intensity": 3, "raman_active": false, "kinetic_energy": "O 54%, P 43%", "motion": "stretches P–O"}, {"frequency_cm-1": 862, "symmetry": "Bu (⊥ b)", "relative_intensity": 10, "raman_active": false, "kinetic_energy": "O 68%, P 24%", "motion": "stretches P–O antisymmetrically"}, {"frequency_cm-1": 865, "symmetry": "Bg", "relative_intensity": null, "raman_active": true, "kinetic_energy": "O 73%, P 25%", "motion": "stretches P–O antisymmetrically"}, {"frequency_cm-1": 914, "symmetry": "Ag", "relative_intensity": null, "raman_active": true, "kinetic_energy": "O 59%, P 33%", "motion": "stretches P–O"}, {"frequency_cm-1": 915, "symmetry": "Au (∥ b)", "relative_intensity": 3, "raman_active": false, "kinetic_energy": "O 62%, P 35%", "motion": "stretches P–O"}, {"frequency_cm-1": 915, "symmetry": "Bu (⊥ b)", "relative_intensity": 7, "raman_active": false, "kinetic_energy": "H 88%", "motion": "bends H₂P₂O₇ groups"}, {"frequency_cm-1": 931, "symmetry": "Bg", "relative_intensity": null, "raman_active": true, "kinetic_energy": "H 92%", "motion": "bends H₂P₂O₇ groups"}, {"frequency_cm-1": 932, "symmetry": "Au (∥ b)", "relative_intensity": 0, "raman_active": false, "kinetic_energy": "H 90%", "motion": "bends H₂P₂O₇ groups"}, {"frequency_cm-1": 947, "symmetry": "Bu (⊥ b)", "relative_intensity": 11, "raman_active": false, "kinetic_energy": "O 85%", "motion": "stretches P–O"}, {"frequency_cm-1": 957, "symmetry": "Ag", "relative_intensity": null, "raman_active": true, "kinetic_energy": "H 85%", "motion": "bends H₂P₂O₇ groups"}, {"frequency_cm-1": 965, "symmetry": "Bg", "relative_intensity": null, "raman_active": true, "kinetic_energy": "O 89%", "motion": "stretches P–O"}, {"frequency_cm-1": 1098, "symmetry": "Bu (⊥ b)", "relative_intensity": 14, "raman_active": false, "kinetic_energy": "O 74%, P 25%", "motion": "stretches P–O"}, {"frequency_cm-1": 1100, "symmetry": "Ag", "relative_intensity": null, "raman_active": true, "kinetic_energy": "O 70%, P 28%", "motion": "stretches P–O"}, {"frequency_cm-1": 1103, "symmetry": "Au (∥ b)", "relative_intensity": 6, "raman_active": false, "kinetic_energy": "O 69%, P 30%", "motion": "stretches P–O"}, {"frequency_cm-1": 1154, "symmetry": "Bg", "relative_intensity": null, "raman_active": true, "kinetic_energy": "O 63%, P 36%", "motion": "stretches P–O"}, {"frequency_cm-1": 1216, "symmetry": "Bg", "relative_intensity": null, "raman_active": true, "kinetic_energy": "O 49%, P 26%, H 25%", "motion": "stretches P–O"}, {"frequency_cm-1": 1220, "symmetry": "Bu (⊥ b)", "relative_intensity": 2, "raman_active": false, "kinetic_energy": "O 53%, P 33%", "motion": "stretches P–O antisymmetrically"}, {"frequency_cm-1": 1229, "symmetry": "Au (∥ b)", "relative_intensity": 16, "raman_active": false, "kinetic_energy": "O 52%, P 31%, H 17%", "motion": "stretches P–O antisymmetrically"}, {"frequency_cm-1": 1232, "symmetry": "Ag", "relative_intensity": null, "raman_active": true, "kinetic_energy": "O 55%, P 35%", "motion": "stretches P–O antisymmetrically"}, {"frequency_cm-1": 1287, "symmetry": "Bu (⊥ b)", "relative_intensity": 8, "raman_active": false, "kinetic_energy": "H 77%", "motion": "bends H₂P₂O₇ groups"}, {"frequency_cm-1": 1293, "symmetry": "Ag", "relative_intensity": null, "raman_active": true, "kinetic_energy": "H 82%", "motion": "bends H₂P₂O₇ groups"}, {"frequency_cm-1": 1308, "symmetry": "Au (∥ b)", "relative_intensity": 8, "raman_active": false, "kinetic_energy": "H 75%", "motion": "bends H₂P₂O₇ groups"}, {"frequency_cm-1": 1314, "symmetry": "Bg", "relative_intensity": null, "raman_active": true, "kinetic_energy": "H 67%, O 19%", "motion": "bends H₂P₂O₇ groups"}, {"frequency_cm-1": 2765, "symmetry": "Ag", "relative_intensity": null, "raman_active": true, "kinetic_energy": "H 93%", "motion": "stretches O–H"}, {"frequency_cm-1": 2771, "symmetry": "Au (∥ b)", "relative_intensity": 100, "raman_active": false, "kinetic_energy": "H 93%", "motion": "stretches O–H"}, {"frequency_cm-1": 2826, "symmetry": "Bg", "relative_intensity": null, "raman_active": true, "kinetic_energy": "H 93%", "motion": "stretches O–H"}, {"frequency_cm-1": 2832, "symmetry": "Bu (⊥ b)", "relative_intensity": 5, "raman_active": false, "kinetic_energy": "H 93%", "motion": "stretches O–H"}]}, "structure": {"cell": {"a": 7.355, "b": 8.094, "c": 9.81, "beta": 100.97}, "sites": [["Ca", "4a", 0, 0, 0], ["H", "8f", 0.2138, 0.293, 0.1509], ["P", "8f", 0.1643, 0.3849, 0.6907], ["O", "4e", 0, 0.5252, 0.25], ["O", "8f", 0.0918, 0.24, 0.6049], ["O", "8f", 0.1949, 0.1728, 0.174], ["O", "8f", 0.2433, 0.0206, 0.8755]], "relaxed_in": "r²SCAN", "starting_structure": "a calculated one from the Materials Project"}, "ground_state": {"method": "r²SCAN", "program": "dft", "energy_above_hull_meV_per_atom": 0, "magnetic_order": "none"}, "notes_on_the_results": {"notes": ["The Born charges, as means over directions and each element's atoms, are 2.54 for Ca, 0.82 for H, 3.38 for P and −1.56 for O. A line's dipole needn't follow from the mean Born charges, since their principal values run from 0.33 to 1.80 for H and from −2.97 to −0.82 for O.", "A proton lies in a short hydrogen bond, which harmonic vibrations describe poorly."]}, "run_times": {"this_property": ["r²SCAN DFPT Γ-point phonons, permittivity and Born charges with their ground state (24 atoms, 30 k-points, further k-points of its own for the field's response): 35 s on 16 vCPUs (AMD EPYC)."]}}